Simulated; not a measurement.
{"step": "Ru(C2H5)* → Ru(C2H4)* + H*", "face": "Ru(10-11)", "about": "Part of a network of reactions for the thermal atomic layer deposition of Ru on itself. The slab was cut from the crystal at rev-vdW-DF2's lattice (a = 2.711, c = 4.276 Å), and is 6.5 Å thick, with its lowest 50% of atoms held. In rev-vdW-DF2 its surface energy is 10% above that of the lowest face that was tried, (0001). In rev-vdW-DF2's tests of this slab with Cl, CO and an adatom, a finer k-mesh than the energies' moved an energy of adsorption by up to 0.02 eV (1.0%), a wider cell (where the site was the same) by 0.008 eV (0.4%), and more held layers by 0.09 eV (4.8%), where the percentages are of those energies' mean size.", "method": "Plane-wave PAW DFT in our DFT code. rev-vdW-DF2 made the structures and vibrations, from starts that learned potentials proposed, and r²SCAN+rVV10, optB88-vdW and RPBE are single points on those structures. optB88-vdW is close kin to rev-vdW-DF2, so their agreement shows little, and RPBE has no dispersion, so it binds large fragments too weakly. A star marks what is adsorbed. Each fragment is alone in its cell on a clean face, where a film that grows is crowded and rough. Energies are electronic, with no zero-point energy unless they say so. The slab is Ru56, with its lowest 28 atoms held, in a cell of 0.93 nm² by 25 Å, with a dipole correction. Its k-mesh is 2×2 shifted for structures and 3×3 for energies, which are extrapolated from a Gaussian smearing of 0.2 eV. Each energy had a search for lower electronic states. rev-vdW-DF2's also tested for a magnet, and the other methods have spin only where it found one. Wavenumbers are with the slab held still, so by the reduced mass the stretch of a bond to one of its atoms is too low, by up to about half where that atom is much the lighter. Reactants and products are each at their lowest found, and apart, from runs that aren't among those timed here. Atoms count as bonded within 1.22 times the sum of their covalent radii plus 0.1 Å, and hollows of different stacking aren't told apart.", "search": "The learned potential PET-MAD began 18 scans and 40 guesses with the bonds half made, and refined the lowest, which it also tried at 24 other places. Another learned potential climbed from 32 copies of the lowest tops. DFT tried 4 of the lowest paths, and a lower one may exist. Moves between sites and conformers are taken to be faster than the step. One calculator jumped between all these structures, which is the likely cause of any warning on its trajectory's energy.", "known_errors": ["Against 15 barriers of small molecules on Ru, Rh, Ir and NiAl, derived from measurements (three are those of functionals that match molecular beams, one of them RPBE), the mean absolute error was 0.41 eV (46% of the mean size) in rev-vdW-DF2, 0.50 (55%) in r²SCAN+rVV10, 0.35 (39%) in optB88-vdW and 0.16 (18%) in RPBE. On average rev-vdW-DF2 put the 7 from the gas 0.56 eV (77%) too low, the 5 splittings on the surface 0.29 eV (31%) too low and the 3 recombinations 0.28 eV (22%) too high. In rev-vdW-DF2, 29 differences between them of over 0.2 eV (0.87 on average) were 58% off, and 86% had the right sign. So rev-vdW-DF2 missed our pass mark (0.2 eV and 25%, with differences under 50% off and 85% right in sign). RPBE met it. Trends between faces are barely tested. No measured case had a halogen, a precursor or a large ligand, or was on Mo or a silicide.", "In all 26 whole reactions that were checked against tabulated enthalpies (of metal halides, carbonyls and RuO₄), all four methods put the way from the gaseous precursor to the film too far uphill, by a mean 1.6 to 1.9 eV a molecule (47% to 57% of the mean size). Their spread doesn't show this error, and how it's shared among the steps is unknown.", "A random 162 steps were searched again on PET-MAD alone, about three times as hard and from another seed. In rev-vdW-DF2 its top was over 0.1 eV lower (about 14% of a typical barrier) in 24, and that much higher in 11. Only 10 of the lower ones were converged saddles that lead to the products, and those were at most 0.5 eV lower.", "As a test of the program alone, VASP made r²SCAN+rVV10 single points on the same structures for 1099 steps of smaller fragments without spin. Its barriers differed from our DFT code's by a mean 0.004 eV (0.6% of their mean size), and by at most 0.03."], "outcome": "The top is a saddle that was converged on DFT's forces, with a negative curvature along its mode. DFT relaxations from its two sides gave the structures before and after it. Those could stop at 0.05 eV/Å, so either may be a shelf and no true minimum.", "top_above_the_reactants_eV": {"rev-vdW-DF2": 0.28, "r²SCAN+rVV10": 0.25, "optB88-vdW": 0.37, "RPBE": 0.43, "range": "0.18 eV, 54% of their mean size (0.12 eV without RPBE)"}, "reaction_energy_eV": {"rev-vdW-DF2": -0.32, "r²SCAN+rVV10": -0.42, "optB88-vdW": -0.24, "RPBE": -0.1, "range": "0.32 eV, 119% of their mean size (0.18 eV without RPBE)", "signs": "agree"}, "rates": {"about": "By transition-state theory, at kT/h over the highest in free energy of the top and the two sides, with no tunnelling, diffusion or count of equivalent paths. Where two fragments meet, a constant is per site, and is to be multiplied by both coverages. The adsorbate's atoms vibrate harmonically on a rigid slab, with imaginary modes and those under 50 cm⁻¹ raised to that, which understates the entropy of what is loosely bound.", "°C": [200, 300, 400], "forward": {"rev-vdW-DF2_zero_point_change_to_the_top_eV": -0.11, "rev-vdW-DF2_prefactor_over_the_top_at_300_°C_per_s": "1.4e+12", "log10_rate_constant_per_s": {"rev-vdW-DF2": [10.3, 10.6, 10.9], "r²SCAN+rVV10": [10.6, 10.9, 11.1], "optB88-vdW": [9.3, 9.9, 10.2], "RPBE": [8.7, 9.3, 9.8], "range": [1.9, 1.6, 1.3], "range_without_RPBE": [1.3, 1.0, 0.9]}}, "backward": {"rev-vdW-DF2_zero_point_change_to_the_top_eV": 0.0, "rev-vdW-DF2_prefactor_over_the_top_at_300_°C_per_s": "8.1e+12", "log10_rate_constant_per_s": {"rev-vdW-DF2": [6.4, 7.6, 8.4], "r²SCAN+rVV10": [5.7, 7.0, 7.9], "optB88-vdW": [6.3, 7.5, 8.3], "RPBE": [7.1, 8.1, 8.9], "range": [1.4, 1.1, 1.0], "range_without_RPBE": [0.7, 0.6, 0.5]}}}, "in_rev-vdW-DF2": {"apart": {"Ru(C2H5)*": "Ru to 4 Ru", "Ru(C2H4)*": "Ru to 4 Ru", "H*": "H to 3 Ru"}, "along_the_path": {"before": {"eV_against_the_top_on_the_structures_mesh": -0.2, "parting_C5–H7_Å": 1.16, "bonded": "Ru to 4 Ru"}, "top": {"eV_against_the_top_on_the_structures_mesh": 0.0, "parting_C5–H7_Å": 1.56, "bonded": "Ru to 4 Ru"}, "after": {"eV_against_the_top_on_the_structures_mesh": -0.32, "parting_C5–H7_Å": 2.47, "bonded": "Ru to 5 Ru; H to 2 Ru"}}, "at_the_top": {"bonds_to_the_slab_Å": {"Ru1–Ru(s)": [2.4, 2.41, 2.72, 2.73]}, "own_bonds_Å": {"Ru1–C2": 2.11, "C2–H3": 1.09, "C2–H4": 1.09, "Ru1–C5": 2.26, "C2–C5": 1.44, "C5–H6": 1.09, "Ru1–H7": 1.69, "C5–H8": 1.09}, "bader_charge_e": 0.05, "bader_charges_e": {"Ru1": 0.18, "C2": -0.16, "H3": 0.04, "H4": 0.04, "C5": -0.1, "H6": 0.05, "H7": -0.06, "H8": 0.05}, "work_function_eV": {"clean": 5.2, "with_it": 4.41}, "d_band_centre_of_the_bonded_atoms_when_clean_eV": -1.38, "largest_move_of_a_slab_atom_Å": 0.11, "wavenumbers_cm-1": "816i 59 68 108 129 169 170 381 398 514 661 797 886 971 1061 1149 1197 1403 1446 1760 3013 3018 3085 3105", "structure_Å": "Ru1 0.00 0.00 1.49; C2 0.39 0.00 3.57; H3 0.88 -0.94 3.84; H4 0.93 0.91 3.83; C5 -1.05 0.04 3.49; H6 -1.61 -0.86 3.74; H7 -1.60 0.05 2.03; H8 -1.56 0.97 3.74; Ru(s) 0.76 1.46 -0.26; Ru(s) 0.76 -1.47 -0.26; Ru(s) -1.87 1.38 0.07; Ru(s) -1.87 -1.39 0.07"}}, "run_times": ["a search for a fragment's poses with the learned potential PET-MAD (64 atoms): 526 s on 16 vCPUs (Intel Xeon).", "a search for a step's saddles with the learned potential PET-MAD (64 atoms): 1,193 s on 16 vCPUs (Intel Xeon).", "rev-vdW-DF2 search for a saddle and its ends in our DFT code, with the learned potential PET-MAD choosing the steps, 2 runs (64 atoms): 391 to 985 s each on 16 vCPUs (Intel Xeon).", "rev-vdW-DF2 relaxation of a slab in our DFT code (56 atoms): 27 s on 16 vCPUs (AMD EPYC).", "rev-vdW-DF2 single point on a slab in our DFT code, with a search for lower electronic states, 3 runs (56 to 64 atoms): 19 to 386 s each on 16 vCPUs (AMD EPYC).", "r²SCAN+rVV10 single point on a slab in our DFT code, with a search for lower electronic states, 2 runs (56 to 64 atoms): 107 to 204 s each on 16 vCPUs (AMD EPYC, Intel Xeon).", "optB88-vdW single point on a slab in our DFT code, with a search for lower electronic states, 2 runs (56 to 64 atoms): 68 to 100 s each on 16 vCPUs (Intel Xeon).", "RPBE single point on a slab in our DFT code, with a search for lower electronic states, 2 runs (56 to 64 atoms): 29 to 106 s each on 16 vCPUs (AMD EPYC, Intel Xeon).", "searches for saddles and their ends with a learned potential, and not DFT (64 atoms): 21 s on one shared H100.", "rev-vdW-DF2 force constants of an adsorbate by finite differences in our DFT code, 2 runs (64 atoms): 278 to 624 s each on 16 vCPUs (AMD EPYC, Intel Xeon)."]}